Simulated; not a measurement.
{"formula": "AsSe2", "space_group": "C2", "property": "point defect", "of": {"defect": "O on Se's site", "site": ["Se", "4c", 0.2039, 0.3793, 0.3512]}, "method": {"name": "r²SCAN+rVV10 supercell at one k-point, searched from several starting structures in PBEsol, corrected for its size, and set against HSE06's band edges", "program": "VASP 6.6.1, with our DFT code for the band edges and the permittivity, and pydefect 0.10.1 for the correction", "known_error": "This sort of defect wasn't checked systematically, but donors' levels deeper than 0.1 eV were 0.4 eV from measured ones on average, and anion vacancies' 0.6 eV; formation energies were 0.5 eV off for Schottky and Frenkel pairs, nearly all in halides, and a like calculation of neutral oxygen vacancies was 0.8 eV off."}, "notes": ["Charges from +2 to −2 were calculated, in a supercell of 48 atoms whose images lie 9.9 Å apart. There, at one mean-value k-point, away from Γ, VASP relaxed 16 defect structures with PBEsol, and then, with r²SCAN+rVV10, the best at each charge that the defect held. A relaxation stops, often at its first step in the second functional, once it is predicted to gain under 4 meV more in the first or 8 meV in the second, and that gain is counted. One that runs out of steps may have up to 50 meV left. The size correction (after Kumagai and Oba) uses a static permittivity of 7.4 to 18.3 by axis. Of three sites it is on the one that is lowest at a charge of 0, by 0.02 and 0.71 eV in PBEsol. Its other charges were started only there, and on another site its levels may differ. Of the four sites that Se has, only three were calculated.", "O₂ is taken as no richer than at 1000 K and 1 bar, and all else is at 0 K.", "An electron that might trap itself beside it wasn't sought. Only the nearest neighbours are listed, so longer bonds may be left out.", "The remaining notes are on the crystal's structure and ground state.", "The gap in r²SCAN+rVV10 is typically 20 to 30% too narrow, by our tests."], "caution": "Some of these results are doubtful; see the notes after them.", "values": {"host_band_gap_eV": 1.77, "stable_charges": [0], "further_charges_may_be_stable": true, "transition_levels": [], "formation_energy_with_fermi_level_at_valence_band_top_eV": {"0": 0.54}, "formation_energy_with_fermi_level_in_mid_gap_eV": 0.54, "growth_for_these_energies": {"favours_the_defect": "most", "chemical_potentials_from_elements_at_0_K_eV": {"O": -1.94, "Se": 0.0}, "in_equilibrium_with": ["the phases into which the crystal would decompose, in its place", "elemental Se", "solid As₂O₃ from the Materials Project"]}}, "structure": {"cell": {"a": 15.449, "b": 4.167, "c": 11.925, "beta": 124.1}, "sites": [["As", "4c", 0.1322, 0, 0.4403], ["As", "4c", 0.1841, 0.9133, 0.059], ["Se", "4c", 0.0333, 0.2789, 0.932], ["Se", "4c", 0.0916, 0.3678, 0.5662], ["Se", "4c", 0.168, 0.7924, 0.8515], ["Se", "4c", 0.2039, 0.3793, 0.3512]], "relaxed_in": "r²SCAN+rVV10", "starting_structure": "a calculated one from the Alexandria database"}, "ground_state": {"method": "r²SCAN+rVV10", "program": "our DFT code", "energy_above_hull_meV_per_atom": 15, "magnetic_order": "none"}, "notes_on_the_results": {"notes": ["Aligned by the mean electrostatic potential, HSE06's valence-band top lies 0.21 eV below r²SCAN+rVV10's, and its conduction-band bottom 0.29 eV above r²SCAN+rVV10's, whose gap is 1.27 eV with the supercell's settings. Unless it is said below, a deep level stays put while those edges move, so its depth changes by that edge's shift.", "At a charge of 0, it has 2 As at 1.83 Å, where Se had 2 As at 2.40 to 2.48 Å, and lies 0.7 Å off the site. At a charge of −2, it has 2 As at 1.83 Å, where Se had 2 As at 2.40 to 2.48 Å, and lies 0.6 Å off the site, and one Se atom has moved 1.0 Å towards the defect's site.", "These energies put the crystal 15 meV per atom above its competing phases of other formulas, which is within the functional's error, so it is taken as level with them, which narrows the chemical potentials' range or fixes them.", "At a charge of −2 at least one starting structure didn't settle, or rearranged the whole cell, and is left out.", "The last two electrons at a charge of −2 were also put into the perfect crystal, with their distortion, and relaxed as the defect was. Their level there is 1.49 eV above the valence-band top. The defect's own level can't be set directly against that, since its size correction puts the whole charge at the guest. With the guest and the pair corrected as two point charges instead, the defect binds each electron 0.05 eV more deeply than the perfect crystal does. The crystal may also hold a deeper pair of another kind, which wasn't sought.", "At a charge of −2 the last two electrons are bound hardly more deeply, if at all, than a pair that the perfect crystal holds by itself. So they may well be the host's, and that charge isn't counted. Whether a charge more negative than 0 is stable isn't known, since that turns on an energy that this method can't give.", "These numbers aren't settled, and are only for information. With the Fermi level at the valence-band top, the formation energy came out at 3.38 eV at a charge of −2.", "At one or more charges, the potentials at the distant atoms, on which the correction for the supercell's size is aligned, disagree among themselves. So that correction is unusually uncertain there, and the values that it's likeliest to spoil aren't given."]}, "run_times": {"this_property": ["Our DFT code, r²SCAN single point, 2 runs (12 atoms): 17 s (36 k-points) and 41 s (120 k-points) on 4 vCPUs (AMD EPYC).", "Our DFT code, r²SCAN single point with band energies (12 atoms, 36 k-points, bands at 84 k-points): 17 s on 16 vCPUs (AMD EPYC).", "Our DFT code, r²SCAN single point with band energies, 4 runs (12 atoms): from 14 s (36 k-points, bands at 15 k-points) to 25 s (81 k-points, bands at 4 k-points) on 4 vCPUs (AMD EPYC), summing to 78 s.", "Our DFT code, HSE06 single point with band energies (12 atoms, 54 k-points, bands at 6 k-points): 4.5 min on 16 vCPUs (AMD EPYC).", "Our DFT code, r²SCAN DFPT Γ-point phonons, permittivity and Born charges with their ground state (12 atoms, 80 k-points, further k-points of its own for the field's response): 1.8 min on 16 vCPUs (AMD EPYC).", "pydefect, finite-size charge corrections, 17 runs: 2 to 4 s each on 4 vCPUs (AMD EPYC), summing to 42 s.", "Its runs, timed or not, include those on the perfect crystal, and any on an element, but not those behind its hull of competing phases."]}}